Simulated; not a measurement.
{"formula": "La2CuScTe5", "space_group": "Cmc2_1", "property": "surface energy and band edges", "of": {"face": "(0 0 1)", "terminations": ["half a plane of La, with Te at 0.32 Å and La at 1.53 Å beneath it as cut", "half a plane of La, with Te at 0.57 Å beneath it as cut"]}, "method": {"name": "r²SCAN+rVV10 on a slab, with HSE06 for the band edges that are marked so", "program": "dft", "known_error": "In our tests on ten faces, ionisation energies were on average 0.4 eV off in HSE06 and 0.8 in r²SCAN, and up to 1.1 and 1.7 too low (MgO), and seven faces' affinities 0.3 and 0.4 eV off on average, and up to 0.9 and 1.2; the surface energy is untested."}, "notes": ["The cut leaves half of one plane on each side, and a face that ends in a whole plane can have very different values.", "The cut breaks 14.8 La–Te (3.21 to 3.58 Å) and 2.5 Cu–Te (2.59 Å) bonds per nm², for the two new faces together.", "The slab's two sides differ, so its energy and stress are their means, and any pair of numbers is in the order of the terminations.", "The slab is bare and stoichiometric. A learned potential (PET-OMat) chose its cut and starting positions, from which r²SCAN+rVV10 relaxed it, with its middle held. A reconstruction may have been missed.", "The values leave out spin–orbit coupling.", "The remaining notes are on the crystal's structure and ground state.", "r²SCAN+rVV10 puts Cu's and Ag's filled d levels too high, so such a compound's gap is typically 0.6 to 1.1 eV too narrow, and can close."], "caution": "The crystal's structure or ground state is in some doubt; see the notes after the results.", "values": {"mean_surface_energy_J_per_m2": 0.7, "ionisation_energy_eV": [4.27, 3.99], "electron_affinity_eV": [3.97, 3.69], "ionisation_energy_hse06_eV": [4.47, 4.21], "electron_affinity_hse06_eV": [3.8, 3.54], "mean_tensile_surface_stress_averaged_over_directions_N_per_m": 0.3, "outer_atoms_move_out_from_slab_middle_A": [{"La": -0.46}, {"La": -0.82}]}, "structure": {"cell": {"a": 4.311, "b": 18.846, "c": 12.849}, "sites": [["La", "4a", 0, 0.1113, 0], ["La", "4a", 0, 0.1251, 0.3807], ["Cu", "4a", 0, 0.4266, 0.2355], ["Sc", "4a", 0, 0.1895, 0.678], ["Te", "4a", 0, 0.0445, 0.6333], ["Te", "4a", 0, 0.288, 0.0255], ["Te", "4a", 0, 0.3064, 0.3366], ["Te", "4a", 0, 0.3497, 0.6874], ["Te", "4a", 0, 0.5, 0.4057]], "relaxed_in": "r²SCAN+rVV10", "starting_structure": "a calculated one from the Alexandria database", "slab": {"atoms": 72, "thickness_A": 25.7, "surface_cell": {"a": 8.62, "b": 9.67, "gamma": 77.1}}}, "ground_state": {"method": "r²SCAN+rVV10", "program": "dft", "energy_above_hull_meV_per_atom": 2, "magnetic_order": "none"}, "notes_on_the_results": {"notes": ["Relaxing forms new Cu–Te bonds of 2.89 Å in place of severed ones.", "The remaining notes are on the crystal's structure and ground state.", "The ground state's band edges weren't searched for again with spin–orbit coupling, so its gap with that may be too wide."]}, "run_times": {"this_property": ["The learned potential PET-OMat, first guess at the structure, which DFT may not use (18 atoms): 10 s on 4 vCPUs (AMD EPYC).", "The learned potential PET-OMat, screening and relaxations of candidate slabs, 4 runs (at most 128 atoms): from 49 s (1 face) to 4.3 min (14 faces) on 16 vCPUs, summing to 10 min.", "r²SCAN+rVV10 relaxation in a fixed cell, 6 runs (cell with vacuum): from 59 s (54 atoms, 12 k-points, 4 steps) to 3.6 min (54 atoms, 6 k-points, 9 steps) on 16 vCPUs, summing to 12 min.", "r²SCAN+rVV10 relaxation in a fixed cell (90 atoms, 18 k-points, cell with vacuum, 8 steps): 9.3 min on 32 vCPUs (Intel Xeon).", "r²SCAN+rVV10 single point, 25 runs: from 20 s (18 atoms, 70 k-points) to 13 min (72 atoms, 42 k-points, cell with vacuum) on 16 vCPUs, summing to 98 min.", "r²SCAN+rVV10 single point with band energies, 4 runs: from 9 s (18 atoms, 60 k-points, bands at 1 k-point) to 16 min (90 atoms, 26 k-points, bands at 14 k-points, cell with vacuum) on 16 vCPUs, summing to 25 min.", "HSE06 single point, 2 runs (18 atoms, 60 k-points): 33 to 48 s each on 32 vCPUs (AMD EPYC).", "HSE06 single point, 2 runs (36 atoms, cell with vacuum): 69 s (4 k-points) and 10 min (8 k-points) on 16 vCPUs.", "Together these used 48 vCPU-hours.", "These runs were for 6 cuts of its faces together."]}}